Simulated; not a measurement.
{"property": "migration barrier, by several methods", "host": "ZnTe", "host_structure": "zinc-blende", "defect": "interstitial Al", "charge": 3, "unpaired_electrons": 0, "definition": "The highest point of the lowest path that was found on which the guest can travel without end in at least one direction, counted from the defect's lowest form (a form is a relaxed local minimum), at a fixed charge and spin. As for diffusion in equilibrium, the path needn't pass through that form, though a guest that starts there has to get out of it first. The guest may take a host atom's site while that atom stays beside it (within 3.3 Å for the lowest form, unless the path has a lower one, and about 4.7 Å on the way, or 0.3 Å more in the larger cell). It leaves out the energy to form the defect, and any trapping at others. That path is r²SCAN's, for travel in all three dimensions. A rough first look in r²SCAN tried the charges +3 and +1. This one was taken as the lowest of those over part of the gap. It needn't be the stable one at a given Fermi level.", "in_every_method": "The structures are r²SCAN's, in fixed supercells on the host's r²SCAN lattice, and the other methods' values are at those. A method shares the doubts of those that it builds on. There is no zero-point, thermal or spin–orbit term, and the two functionals have no added dispersion term. The values are for supercells with no spin polarisation, and a state with opposite moments on two parts of the defect can be lower. A charged cell has a uniform background, and no correction, which would nearly cancel in a barrier.", "check_against_measurements": "Only the two functionals were set against measurements of anything like this defect. The search can miss a lower form or path, which no later method would mend, and a measured barrier can include trapping or be along a harder direction.", "methods": [{"method": "r²SCAN", "program": "dft", "how": "Plane-wave PAW DFT, on the host's r²SCAN lattice, with the supercell fixed and all atoms free. Forms were relaxed from many starts and joined by climbing-image elastic bands, in r²SCAN at 420 eV, in 64 sites with 2×2×2 k-points. The search then went on from its low forms and hops in 128 sites with one mean-value k-point. In all it took 40 relaxations and 10 bands in r²SCAN. r²SCAN's barrier is from single points on the deciding structures, at 520 eV with 2×2×2 k-points. Those runs were made earlier, and aren't among the times below.", "known_error": "It missed 10 loosely measured barriers of interstitials, most in nitrides, by 0.43 eV on average (at worst 1.15 too low).", "doubts": ["Some of these results are doubtful; see the notes after them."], "barrier_eV": 0.91, "notes_on_the_results": {"doubts": ["In r²SCAN a form with the displaced host atom further from the guest, or the host further rearranged, lies up to 0.5 eV below the lowest compact form. It isn't the zero here, so the barrier may be too low by that much, or the defect may break up before it travels."]}}, {"method": "HSE06", "program": "dft", "how": "r²SCAN's value, plus the change from r²SCAN to HSE06 in self-consistent single points, in 64 sites at 520 eV with 2×2×2 k-points.", "known_error": "With its own structures it did about as well as r²SCAN on those.", "barrier_eV": 0.99}, {"method": "RPA+ on r²SCAN's orbitals", "program": "dft", "how": "r²SCAN's value, plus the change from r²SCAN to exact exchange with random-phase correlation and a local short-range correction, evaluated once on r²SCAN's orbitals. That is for the whole cell of 64 sites at 500 eV, without the cores' correlation, at the one k-point (½, ½, 0).", "known_error": "It wasn't checked on this sort of defect, and was no nearer than r²SCAN to other guests' measured barriers. Another k-point moved its change by up to 0.24 eV in a test with a small gap, and by 0.03 or less in four others.", "barrier_eV": 1.05, "each_run_with_its_scf": ["46.2 minutes on 32 vCPUs, with 29 GiB", "42.2 minutes on 32 vCPUs, with 30 GiB"]}, {"method": "RPA+ on HSE06's orbitals", "program": "dft", "how": "HSE06's value, plus the change from HSE06 to exact exchange with random-phase correlation and a local short-range correction, evaluated once on HSE06's orbitals. That is for the whole cell of 64 sites at 500 eV, without the cores' correlation, at the one k-point (½, ½, 0).", "known_error": "It wasn't checked on this sort of defect, and was no nearer than r²SCAN to other guests' measured barriers. Other k-points moved its change by up to 0.05 eV in five hops in Si and Ge.", "barrier_eV": 1.03, "each_run_with_its_scf": ["49.7 minutes on 32 vCPUs, with 38 GiB", "48.8 minutes on 32 vCPUs, with 38 GiB"]}, {"method": "CCSD(T) embedded in RPA+", "program": "dft", "how": "The value in RPA+ on HSE06's orbitals, plus the change when coupled cluster with singles, doubles and perturbative triples replaces it for a region around the defect, in the same cell and at the same k-point. It keeps about 8 to 11 virtual natural orbitals for each occupied one, with an MP2 correction for more. The rest of the crystal stays in RPA+.", "known_error": "It wasn't checked on this sort of defect, and was no nearer than r²SCAN to other guests' measured barriers. A larger region or more virtual orbitals moved it by up to 0.03 eV in five simple closed-shell hops.", "why_null": "It wasn't run, since a region of whole shells, with all the nearest neighbours of the atoms that change, would have over about 48 occupied orbitals, the limit that was set for these machines' memory.", "barrier_eV": null}], "structures": {"about": "r²SCAN's places in the smaller cell, in Å, of the atoms near the change, at the minimum and then at the saddle, where like atoms are paired by nearness. The saddle needn't lie beside the minimum, so the arrows needn't show a single hop, and an atom's periodic image may be nearer to the guest than the place that is shown.", "unit_cell_ang": [[6.114, 0.0, 0.0], [0.0, 6.114, 0.0], [0.0, 0.0, 6.114]], "supercell_ang": [[0.0, 0.0, 12.228], [12.228, 0.0, 0.0], [0.0, 12.228, 0.0]], "atoms": ["Al 0.00 0.00 0.00 → 1.08 -1.08 1.08", "Te 1.52 1.52 1.52 → 1.52 1.52 1.53", "Te -1.53 -1.52 1.52 → -1.52 -1.53 1.52", "Te -1.52 1.52 -1.52 → -1.56 1.55 -1.56", "Te 1.52 -1.52 -1.53 → 1.52 -1.53 -1.52", "Zn 0.00 0.00 3.22 → -0.09 0.09 3.31", "Zn -0.01 -3.22 0.00 → -0.09 -3.32 -0.09", "Zn 3.21 0.00 0.00 → 3.32 0.09 -0.09", "Zn 0.00 3.22 0.00 → -0.07 3.09 -0.08", "Zn -3.22 0.00 0.00 → -3.10 0.07 -0.07", "Zn 0.00 0.00 -3.23 → -0.07 0.07 -3.10"]}, "run_times": ["r²SCAN single point, in the DFT code, 2 runs (65 atoms): 40 s each on 16 vCPUs (AMD EPYC).", "HSE06 single point, in the DFT code, 2 runs (65 atoms): 197 to 204 s each on 16 vCPUs (AMD EPYC).", "RPA+ single point on r²SCAN's orbitals, in the DFT code, 2 runs (65 atoms): 2,533 to 2,776 s each on 32 vCPUs (AMD EPYC).", "RPA+ single point on HSE06's orbitals, in the DFT code, 2 runs (65 atoms): 2,928 to 2,985 s each on 32 vCPUs (AMD EPYC)."]}